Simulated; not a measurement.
{"formula": "BaCaMgAs2", "space_group": "Cmc2_1", "property": "orbital make-up of the electronic states", "method": {"name": "r²SCAN+rVV10, with Löwdin's projections of the states", "program": "our DFT code", "known_error": "In our tests on 61 crystals, our DFT code and VASP agreed within 0.05 eV on a centre and 1 point on a share nine times in ten, but another choice of orbitals often changes a share by 10 to 60% of itself, and typically moves a centre by 0.1 eV, or by 0.3 for an early metal's d and 0.7 for a metal's p."}, "notes": ["Our DFT code projects the states on free atoms' orbitals, made orthogonal by Löwdin's method, and our own script averages over energy, so counts and shares are approximate.", "A shell's centre is the mean energy of the middle 80% of its filled states, over all its element's atoms, and its marks are the means around their 10% and 90% points. Its count includes its share of the bonds, so a formally empty shell has one too.", "Energies are from the valence-band top, and states are counted down to −17 eV. A shell may have gaps between its marks, so its centre is a mean and needn't be a level. Weight in a distant band can pull a mark far out, and the centre too.", "The shares of the highest filled and the lowest empty state are means over any states that are degenerate with them. Those within 0.3 eV can differ, since a flatter band nearby can outweigh that state.", "The rest of the states lies in shells that aren't named, such as most elements' outer s, or in no orbital, as between the atoms. Most metals' empty p shells aren't projected on, so their neighbours' counts and shares take in part of that weight.", "The empty d shells of Ba and Ca are projected on for the shares, and not for the counts.", "The d shells of Ba and Ca are wide enough to take in part of the neighbours' states, so their weight in the filled states can be too high.", "These states are calculated without spin–orbit coupling, which would split Ba 5p."], "caution": "The crystal's structure or ground state is in some doubt; see the notes after the results.", "structure": {"cell": {"a": 4.451, "b": 17.702, "c": 7.095}, "sites": [["Ba", "4a", 0, 0.1983, 0], ["Ca", "4a", 0, 0.0257, 0.2939], ["Mg", "4a", 0, 0.4071, 0.127], ["As", "4a", 0, 0.1631, 0.5312], ["As", "4a", 0, 0.4455, 0.5034]], "relaxed_in": "r²SCAN+rVV10", "starting_structure": "a calculated one from the Open Quantum Materials Database"}, "values": {"filled_shells": {"Ba 5p": {"electrons_per_atom": 6.0, "centre_eV": -13.37, "lower_mark_eV": -13.6, "upper_mark_eV": -12.9}, "As 4s": {"electrons_per_atom": 1.8, "centre_eV": -9.73, "lower_mark_eV": -10.2, "upper_mark_eV": -8.8}, "As 4p": {"electrons_per_atom": 5.0, "centre_eV": -1.64, "lower_mark_eV": -3.2, "upper_mark_eV": -0.8}}, "shares_within_0.3_eV_of_the_valence_band_top_percent": {"As 4p": 84, "Ca 3d": 6, "Ba 5d": 6, "the rest": 4}, "shares_within_0.3_eV_of_the_conduction_band_bottom_percent": {"Ba 5d": 57, "Ca 3d": 25, "As 4p": 5, "the rest": 13}, "shares_of_the_highest_filled_state_percent": {"As 4p": 90, "Ca 3d": 5, "the rest": 4}, "shares_of_the_lowest_empty_state_percent": {"Ba 5d": 55, "Ca 3d": 28, "As 4p": 2, "As 4s": 1, "the rest": 14}}, "ground_state": {"method": "r²SCAN+rVV10", "program": "our DFT code", "energy_above_hull_meV_per_atom": 0, "magnetic_order": "none"}, "notes_on_the_results": {"notes": ["The highest energy at which Ba 5p holds most of the states is −13.14 eV, and the next band begins 2.60 eV above that.", "The remaining notes are on the crystal's structure and ground state.", "At its size, the gap in r²SCAN+rVV10 is typically 20 to 40% too narrow, by our tests, and can be under half the real one."]}, "run_times": {"this_property": ["Our DFT code, r²SCAN+rVV10 single point with density of states, 2 runs (10 atoms, 196 k-points, 1,352-point k-mesh for the density of states): 55 to 69 s each on 16 vCPUs (AMD EPYC).", "Of these, the runs added for the analysis of the shells (methods run: r²SCAN+rVV10) used 18 vCPU-minutes.", "Of these, the runs added for the analysis of the band edges (methods run: r²SCAN+rVV10) used 15 vCPU-minutes.", "A calculation may also rest on runs that weren't added for it."]}}